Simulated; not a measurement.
{"formula": "Mo2N", "space_group": "I4_1/amd", "property": "plasma frequency and Fermi velocity", "method": {"name": "r²SCAN", "program": "The DFT code and BoltzTraP2 26.3.1", "known_error": "In our tests on 28 metals, its plasma frequencies missed the measured ones by 13% in the median and were mostly too high, most of all in the magnets Fe and FeSn, at 1.7 and 2.6 times the measured."}, "notes": ["BoltzTraP2 interpolated the bands from 625 irreducible k-points. The sums over the Fermi surface are at 300 K, without spin–orbit coupling. The plasma frequency is Drude's, unscreened. All electrons are taken to have one mean free path λ, which isn't calculated. Correlations that make electrons heavier are left out.", "The remaining notes are on the crystal's structure and ground state.", "A real form can lie above another if it is made at high pressure or temperature. DFT can also misrank two forms, as r²SCAN puts rutile above anatase, and hcp Co above bcc."], "caution": "The crystal's structure or ground state is in some doubt; see the notes after the results.", "structure": {"origin_choice": 2, "cell": {"a": 4.256, "c": 7.92}, "sites": [["Mo", "8e", 0, 0.25, 0.1389], ["N", "4a", 0, 0.75, 0.125]], "relaxed_in": "r²SCAN", "starting_structure": "a measured one from the Crystallography Open Database"}, "values": {"plasma_frequency_eV": 5.24, "rms_fermi_velocity_1e5_m_per_s": 4.38, "resistivity_times_mean_free_path_1e-16_ohm_m2": 8.29, "lowest_plasma_frequency_eV": 5.03, "highest_plasma_frequency_eV": 5.34, "resistivity_times_mean_free_path_along_best_axis_1e-16_ohm_m2": 7.99, "resistivity_times_mean_free_path_along_worst_axis_1e-16_ohm_m2": 8.96}, "ground_state": {"method": "r²SCAN", "program": "dft", "energy_above_hull_meV_per_atom": 44, "magnetic_order": "none"}, "notes_on_the_results": {"notes": ["The plasma frequency is 5.34 eV in the ab plane and 5.03 along c, with a root mean square of 5.24.", "The resistivity times λ is 7.99 × 10⁻¹⁶ Ω m² in the ab plane and 8.96 along c, with a harmonic mean of 8.29.", "The remaining notes are on the crystal's structure and ground state.", "Another structure of this formula, one built by analogy with a form of Tc₂N, in space group P6_3/mmc, lies 25 meV per atom below the crystal."]}, "run_times": {"this_property": ["r²SCAN single point with band energies, 4 runs (6 atoms, 600 k-points): from 5 s (bands at 100 k-points) to 11 s (bands at 301 k-points) on 4 vCPUs (AMD EPYC), summing to 32 s.", "r²SCAN single point with band energies (6 atoms, 600 k-points, bands at 625 k-points): 8 s on 16 vCPUs (AMD EPYC).", "BoltzTraP2, band interpolation and Boltzmann transport, 3 runs (6 atoms, 6 bands): from 7 s (100 irreducible k-points) to 9 s (625 irreducible k-points) on 4 vCPUs (AMD EPYC), summing to 24 s.", "Together these used 5.9 vCPU-minutes."]}}